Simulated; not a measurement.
{"formula": "SrWON2", "space_group": "P1", "property": "self-trapping of a carrier as a small polaron", "of": {"carrier": "hole"}, "method": {"name": "r²SCAN supercell at one k-point, searched from several distortions in PBEsol, with the carrier's self-interaction avoided by taking its energy from an orbital of the distorted, neutral cell and its forces from a run with a twentieth of it", "program": "VASP 6.6.1, with our DFT code for the permittivities", "known_error": "In 34 cases in oxides and halides, of which only three were free holes, it agreed with measurement on whether a carrier traps itself."}, "notes": ["Only a few of the crystal's bonds and sites were distorted, so a trap elsewhere isn't ruled out.", "The values leave out spin–orbit coupling."], "values": {"trapping_energy_eV": 0.0}, "structure": {"cell": {"a": 5.613, "b": 5.664, "c": 9.802, "alpha": 74.53, "beta": 73.71, "gamma": 60.72}, "sites": [["Sr", "1a", 0, 0, 0], ["Sr", "1a", 0.2345, 0.2729, 0.2445], ["Sr", "1a", 0.4874, 0.5349, 0.4836], ["Sr", "1a", 0.7432, 0.7678, 0.7451], ["W", "1a", 0.1028, 0.1576, 0.6115], ["W", "1a", 0.386, 0.3946, 0.8575], ["W", "1a", 0.6352, 0.6164, 0.1075], ["W", "1a", 0.8409, 0.9211, 0.3731], ["O", "1a", 0.2469, 0.7507, 0.2658], ["O", "1a", 0.2693, 0.1867, 0.7797], ["O", "1a", 0.4949, 0.0039, 0.036], ["O", "1a", 0.773, 0.7159, 0.2675], ["N", "1a", 0.0091, 0.5044, 0.5214], ["N", "1a", 0.2609, 0.7146, 0.7431], ["N", "1a", 0.4762, 0.5272, 0.0013], ["N", "1a", 0.5114, 1.0057, 0.5053], ["N", "1a", 0.7396, 0.2472, 0.2466], ["N", "1a", 0.7596, 0.2258, 0.7665], ["N", "1a", 0.9836, 0.507, 1.0007], ["N", "1a", 0.9972, 0.029, 0.4967]], "relaxed_in": "r²SCAN", "starting_structure": "a calculated one from the Open Quantum Materials Database"}, "ground_state": {"method": "r²SCAN", "program": "our DFT code", "energy_above_hull_meV_per_atom": 0, "magnetic_order": "none"}, "notes_on_the_results": {"notes": ["The supercell has 60 atoms, and its images lie 9.7 Å apart. In that cell, at one mean-value k-point, away from Γ, VASP relaxed six starting distortions with PBEsol, in which none bound the hole, and then the likeliest of them with r²SCAN. In r²SCAN, at that k-point, the undistorted cell's highest filled orbital is 83% on N and 8% on O, counting only what lies within spheres about the atoms.", "No self-trapped hole was found. From the likeliest starting structure it spread too far to count as localised in both functionals, even when the forces that it exerts on the atoms were artificially increased. So the trapping energy is given as 0. A large polaron, wider than the cell, isn't ruled out.", "A starting distortion around a single atom was calculated for N and O, and for no other element. A lower state may have been missed, since the starting structures covered two of the eight sites of N and two of the four sites of O.", "The remaining notes are on the crystal's structure and ground state.", "At its size, the gap in r²SCAN is typically 20 to 40% too narrow, by our tests, and can be under half the real one."]}, "run_times": {"this_property": ["Our DFT code, r²SCAN single point (20 atoms, 32 k-points): 16 s on 4 vCPUs (AMD EPYC).", "Our DFT code, r²SCAN DFPT Γ-point phonons, permittivity and Born charges with their ground state (20 atoms, 108 k-points, further k-points of its own for the field's response): 4.7 min on 16 vCPUs (AMD EPYC).", "pydefect, finite-size charge corrections, 6 runs: 2 s each on 4 vCPUs (Intel Xeon), summing to 12 s."]}}